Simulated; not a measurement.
{"fragment": "CHNC(CH3)NC", "formula": "C4H4N2", "face": "Ru(0001)", "about": "Part of a network of reactions for the thermal atomic layer deposition of Ru on itself. The slab was cut from the crystal at rev-vdW-DF2's lattice (a = 2.711, c = 4.276 Å), and is 6.4 Å thick, with its lowest 50% of atoms held. In rev-vdW-DF2's tests of this slab with Cl, CO and an adatom, a finer k-mesh than the energies' moved an energy of adsorption by up to 0.01 eV (0.5%), a wider cell (where the site was the same) by 0.01 eV (0.6%), and more held layers by 0.07 eV (3.3%), where the percentages are of those energies' mean size.", "method": "Plane-wave PAW DFT. rev-vdW-DF2 made the structures and vibrations, from starts that learned potentials proposed, and r²SCAN+rVV10, optB88-vdW and RPBE are single points on those structures. optB88-vdW is close kin to rev-vdW-DF2, so their agreement shows little, and RPBE has no dispersion, so it binds large fragments too weakly. A star marks what is adsorbed. Each fragment is alone in its cell on a clean face, where a film that grows is crowded and rough. Energies are electronic, with no zero-point energy unless they say so. The slab is Ru64, with its lowest 32 atoms held, in a cell of 1.02 nm² by 25 Å, with a dipole correction. Its k-mesh is 2×2 shifted for structures and 3×3 shifted for energies, which are extrapolated from a Gaussian smearing of 0.2 eV. Each energy had a search for lower electronic states. rev-vdW-DF2's also tested for a magnet, and the other methods have spin only where it found one. Free molecules and solids were relaxed in rev-vdW-DF2 too, in cells and meshes of their own, and each method has one cutoff for them and the slab. Atoms count as bonded within 1.22 times the sum of their covalent radii plus 0.1 Å, and hollows of different stacking aren't told apart. Wavenumbers are with the slab held still, so by the reduced mass the stretch of a bond to one of its atoms is too low, by up to about half where that atom is much the lighter.", "search": "The learned potential PET-MAD relaxed 112 starts, which were made by docking it at random sites. It then tried 96 changes to the lowest. Another learned potential relaxed 144 more starts. DFT relaxed 5 of the proposed structures.", "known_errors": ["Against 9 binding energies of H, O and small molecules on Ru, Rh and Ir, derived from measurements, the mean absolute error was 0.33 eV (29% of the mean size) in rev-vdW-DF2, 0.49 (43%) in r²SCAN+rVV10, 0.33 (29%) in optB88-vdW and 0.29 (25%) in RPBE. In rev-vdW-DF2, all of them were too strong. RPBE's error is mostly that of NH₃ and two alkanes, which it binds too weakly or not at all. In rev-vdW-DF2, 7 differences between them of over 0.2 eV (0.61 on average) were 25% off, and 100% had the right sign. So rev-vdW-DF2 missed our pass mark (0.2 eV and 25%, with differences under 50% off and 85% right in sign). Trends between faces are barely tested. No measured case had a halogen, a precursor or a large ligand, or was on Mo or a compound.", "A random 75 early fragments were searched again, about three times as hard and from another seed. In rev-vdW-DF2 that found a state over 0.1 eV lower (3% of a mean formation energy) in 6 of them, by at most 0.8 eV. The larger ones among them had had about 50 to 65 starts on PET-MAD, where later ones have 112."], "first_starts_that_became_something_else_on_PET-MAD": {"cyclo[C(CH3)NCCHN]*": 3, "CNC(CH3)NC* + H*": 2}, "formation_energy_eV": {"reaction": "4 CH4(g) + 2 NH3(g) → CHNC(CH3)NC* + 9 H2(g)", "rev-vdW-DF2": 4.21, "r²SCAN+rVV10": 4.88, "optB88-vdW": 4.24, "RPBE": 6.14, "range": "1.93 eV, 40% of their mean size (0.67 eV without RPBE)", "signs": "agree"}, "in_rev-vdW-DF2": {"bonded": "C to 3 Ru; N to 1 Ru; C to 2 Ru", "bonds_to_the_slab_Å": {"C1–Ru(s)": [2.03, 2.04, 2.12], "N8–Ru(s)": [2.0], "C9–Ru(s)": [2.15, 2.15]}, "own_bonds_Å": {"C1–N2": 1.33, "N2–C3": 1.33, "C3–C4": 1.49, "C3–N8": 1.36, "N8–C9": 1.37}, "bader_charge_e": -0.89, "bader_charges_e": {"C1": 0.07, "N2": -1.12, "C3": 0.98, "C4": 0.04, "N8": -1.15, "C9": 0.14}, "work_function_eV": {"clean": 5.3, "with_it": 4.67}, "d_band_centre_of_the_bonded_atoms_when_clean_eV": -1.46, "largest_move_of_a_slab_atom_Å": 0.11, "wavenumbers_cm-1": "66 104 143 214 219 258 321 324 419 456 495 578 614 670 694 841 965 1012 1165 1173 1200 1302 1357 1408 1425 1445 2942 2967 2990 3065", "poses_and_their_eV_above_it_on_the_structures_mesh": [["C to 3 Ru; N to 1 Ru; C to 2 Ru", 0.0], ["C to 3 Ru; N to 2 Ru; C to 2 Ru", 0.06], ["C to 3 Ru; N to 2 Ru; C to 2 Ru", 0.08], ["C to 3 Ru (×2); N to 1 Ru (×2); H to 1 Ru", 0.28]], "structure_Å": "C1 0.00 0.00 1.34; N2 0.00 0.26 2.64; C3 0.00 1.56 2.96; C4 -0.01 2.06 4.36; H5 -0.91 2.66 4.56; H6 0.86 2.70 4.55; H7 0.02 1.21 5.05; N8 0.00 2.41 1.90; C9 0.00 3.77 1.73; H10 0.00 4.41 2.63; Ru(s) -1.42 -0.74 0.08; Ru(s) 1.41 -0.74 0.07; Ru(s) 0.00 1.67 0.04; Ru(s) -1.33 4.01 0.06; Ru(s) 1.33 4.01 0.07"}, "run_times": ["a search for a fragment's poses with the learned potential PET-MAD (74 atoms): 486 s on 16 vCPUs (AMD EPYC).", "relaxations with a learned potential, and not DFT (74 atoms): 24 s on one shared H100.", "rev-vdW-DF2 relaxation of a slab, 6 runs (64 to 74 atoms): 29 to 256 s each on 16 vCPUs (AMD EPYC).", "rev-vdW-DF2 single point on a slab, with a search for lower electronic states, 4 runs (64 to 74 atoms): 18 to 337 s each on 16 vCPUs (AMD EPYC).", "r²SCAN+rVV10 single point on a slab, with a search for lower electronic states, 2 runs (64 to 74 atoms): 115 to 208 s each on 16 vCPUs (AMD EPYC).", "optB88-vdW single point on a slab, with a search for lower electronic states, 2 runs (64 to 74 atoms): 35 to 68 s each on 16 vCPUs (AMD EPYC).", "RPBE single point on a slab, with a search for lower electronic states, 2 runs (64 to 74 atoms): 31 to 53 s each on 16 vCPUs (AMD EPYC).", "rev-vdW-DF2 force constants of an adsorbate by finite differences in the DFT code, 2 runs (74 atoms): 573 to 654 s each on 16 vCPUs (AMD EPYC)."]}